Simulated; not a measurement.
{"formula": "FeAlO(PO4)", "space_group": "P2_1/c", "property": "electric field gradients and quadrupole couplings", "method": {"name": "r²SCAN+U (U = 2.5 eV on Fe)", "program": "dft", "known_error": "In our tests on 74 crystals, none a known magnet or with a U, 83 quadrupole couplings lay typically 10% from the measured ones, but small ones can be far off, and in four salts with nearly degenerate d orbitals Fe's Mössbauer splittings were mostly 1.6 to 3 times too large."}, "notes": ["The gradients are for atoms at rest. Vzz is the tensor's principal value of largest size. A coupling is the size of eQVzz/h, for the isotope's tabulated quadrupole moment Q (Stone, IAEA, INDC(NDS)-0833, 2021). A site's number counts its element's sites in the structure's order.", "The gradients are those of the magnetic state, whose order, uneven filling of the orbitals or slight distortion can give a site a gradient or an asymmetry that the structure's symmetry forbids. Where it makes a site's atoms differ, the largest is given. An NQR line leaves out the hyperfine field of that order, which would split it.", "The remaining notes are on the crystal's structure and ground state.", "In our tests on oxides, the gap in r²SCAN with a U missed measured ones by 0.5 eV on average, and was about as often too wide as too narrow.", "r²SCAN+U can choose the wrong magnetic order, or give one to a crystal that really has none."], "caution": "The crystal's structure or ground state is in some doubt; see the notes after the results.", "structure": {"cell": {"a": 7.137, "b": 10.545, "c": 5.499, "beta": 98.01}, "sites": [["Fe", "4e", 0.0179, 0.1445, 0.1064], ["Al", "4e", 0.3578, 0.174, 0.5533], ["P", "4e", 0.2218, 0.5975, 0.9317], ["O", "4e", 0.0878, 0.6801, 0.0596], ["O", "4e", 0.1205, 0.5492, 0.683], ["O", "4e", 0.2689, 0.2221, 0.2554], ["O", "4e", 0.2837, 0.0173, 0.5961], ["O", "4e", 0.3954, 0.6757, 0.8899]], "relaxed_in": "r²SCAN+U (U = 2.5 eV on Fe)", "starting_structure": "a calculated one from the Materials Project"}, "values": {"sites": {"Fe": {"Vzz_1e21_V_per_m2": 14.9, "asymmetry": 0.37}, "Al": {"Vzz_1e21_V_per_m2": 1.27, "asymmetry": 0.49, "Vzz_axis": "at 43° to its shortest bond (to O)", "isotope": "27Al", "quadrupole_coupling_size_MHz": 4.52, "highest_NQR_line_MHz": 1.3}, "P": {"Vzz_1e21_V_per_m2": 1.38, "asymmetry": 0.62}, "O1": {"Vzz_1e21_V_per_m2": 8.86, "asymmetry": 0.71, "isotope": "17O", "quadrupole_coupling_size_MHz": 5.49, "highest_NQR_line_MHz": 1.52}, "O2": {"Vzz_1e21_V_per_m2": 9.18, "asymmetry": 0.54, "isotope": "17O", "quadrupole_coupling_size_MHz": 5.68, "highest_NQR_line_MHz": 1.62}, "O3": {"Vzz_1e21_V_per_m2": -4.08, "asymmetry": 0.18, "isotope": "17O", "quadrupole_coupling_size_MHz": 2.52, "highest_NQR_line_MHz": 0.752}, "O4": {"Vzz_1e21_V_per_m2": 9.95, "asymmetry": 0.23, "isotope": "17O", "quadrupole_coupling_size_MHz": 6.16, "highest_NQR_line_MHz": 1.83}, "O5": {"Vzz_1e21_V_per_m2": 10.4, "asymmetry": 0.13, "isotope": "17O", "quadrupole_coupling_size_MHz": 6.44, "highest_NQR_line_MHz": 1.93}}}, "ground_state": {"method": "r²SCAN+U", "program": "dft", "energy_above_hull_meV_per_atom": 0, "magnetic_order": "antiferromagnetic", "kind_of_order_is_decided_in_this_method": false}, "notes_on_the_results": {"notes": ["By Löwdin's projections, Al's p orbital along the axis of Vzz holds 0.39 electrons, and the two across it 0.38 each on average. These counts move charge from anions to cations, so they compare only between sites with like neighbours, and to about 0.03 electron. In our tests an imbalance of under 0.2 electron followed the gradient poorly.", "The remaining notes are on the crystal's structure and ground state.", "The magnetic order is undecided, since the lowest states are too close to rank with confidence.", "The gap depends on the order: in r²SCAN+U and on the same k-points, another state, with a net moment of 4.0 μB per formula unit, has a gap that is 0.15 eV narrower.", "The electrons with a U may settle in several states, and this is the lowest that a search found in this cell."]}, "run_times": {"this_property": ["r²SCAN+U single point with electric field gradients (32 atoms, 108 k-points, spin-polarised): 74 s on 16 vCPUs (AMD EPYC).", "r²SCAN+U single point (32 atoms, 108 k-points, spin-polarised): 1.9 min on 16 vCPUs (AMD EPYC).", "Together these used 49 vCPU-minutes."]}}